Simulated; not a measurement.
{"fragment": "H2O", "formula": "H2O", "face": "Ru(0001)", "about": "Part of a network of reactions for the thermal atomic layer deposition of Ru on itself. The slab was cut from the crystal at rev-vdW-DF2's lattice (a = 2.711, c = 4.276 Å), and is 6.4 Å thick, with its lowest 50% of atoms held. In rev-vdW-DF2's tests of this slab with Cl, CO and an adatom, a finer k-mesh than the energies' moved an energy of adsorption by up to 0.01 eV (0.5%), a wider cell (where the site was the same) by 0.01 eV (0.6%), and more held layers by 0.07 eV (3.3%), where the percentages are of those energies' mean size.", "method": "Plane-wave PAW DFT. rev-vdW-DF2 made the structures and vibrations, from starts that learned potentials proposed, and r²SCAN+rVV10, optB88-vdW and RPBE are single points on those structures. optB88-vdW is close kin to rev-vdW-DF2, so their agreement shows little, and RPBE has no dispersion, so it binds large fragments too weakly. A star marks what is adsorbed. Each fragment is alone in its cell on a clean face, where a film that grows is crowded and rough. Energies are electronic, with no zero-point energy unless they say so. The slab is Ru64, with its lowest 32 atoms held, in a cell of 1.02 nm² by 22.5 Å, with a dipole correction. Its k-mesh is 2×2 shifted for structures and 3×3 shifted for energies, which are extrapolated from a Gaussian smearing of 0.2 eV. Each energy had a search for lower electronic states. rev-vdW-DF2's also tested for a magnet, and the other methods have spin only where it found one. Free molecules and solids were relaxed in rev-vdW-DF2 too, in cells and meshes of their own, and each method has one cutoff for them and the slab. Atoms count as bonded within 1.22 times the sum of their covalent radii plus 0.1 Å, and hollows of different stacking aren't told apart. Wavenumbers are with the slab held still, so by the reduced mass the stretch of a bond to one of its atoms is too low, by up to about half where that atom is much the lighter.", "search": "The learned potential PET-MAD relaxed 32 starts, which were made by docking it at random sites. It then tried 16 changes to the lowest. Another learned potential relaxed 48 more starts. DFT relaxed 1 of the proposed structures.", "known_errors": ["Against 9 binding energies of H, O and small molecules on Ru, Rh and Ir, derived from measurements, the mean absolute error was 0.33 eV (29% of the mean size) in rev-vdW-DF2, 0.49 (43%) in r²SCAN+rVV10, 0.33 (29%) in optB88-vdW and 0.29 (25%) in RPBE. In rev-vdW-DF2, all of them were too strong. RPBE's error is mostly that of NH₃ and two alkanes, which it binds too weakly or not at all. In rev-vdW-DF2, 7 differences between them of over 0.2 eV (0.61 on average) were 25% off, and 100% had the right sign. So rev-vdW-DF2 missed our pass mark (0.2 eV and 25%, with differences under 50% off and 85% right in sign). Trends between faces are barely tested. No measured case had a halogen, a precursor or a large ligand, or was on Mo or a compound.", "A random 75 early fragments were searched again, about three times as hard and from another seed. In rev-vdW-DF2 that found a state over 0.1 eV lower (3% of a mean formation energy) in 6 of them, by at most 0.8 eV. The larger ones among them had had about 50 to 65 starts on PET-MAD, where later ones have 112."], "adsorption_energy_eV": {"reaction": "H2O(g) → H2O*", "rev-vdW-DF2": -0.61, "r²SCAN+rVV10": -0.74, "optB88-vdW": -0.61, "RPBE": -0.17, "range": "0.57 eV, 107% of their mean size (0.13 eV without RPBE)", "signs": "agree"}, "desorption": {"about": "Whole, by detailed balance with an ideal gas, assuming that every collision sticks with no barrier, on 15 sites a nm². It may react sooner. The adsorbate's atoms vibrate harmonically on a rigid slab, with imaginary modes and those under 50 cm⁻¹ raised to that, which understates the entropy of what is loosely bound.", "°C": [200, 300, 400], "rev-vdW-DF2_zero_point_change_on_adsorbing_eV": 0.07, "free_energy_of_adsorption_at_10_Pa_eV": {"rev-vdW-DF2": [0.44, 0.65, 0.85], "r²SCAN+rVV10": [0.31, 0.51, 0.72], "optB88-vdW": [0.45, 0.65, 0.85], "RPBE": [0.88, 1.09, 1.29]}, "log10_rate_constant_per_s": {"rev-vdW-DF2": [9.0, 9.9, 10.6], "r²SCAN+rVV10": [7.6, 8.8, 9.6], "optB88-vdW": [9.0, 10.0, 10.6], "RPBE": [13.7, 13.8, 13.9], "range": [6.1, 5.0, 4.3], "range_without_RPBE": [1.4, 1.2, 1.0]}}, "in_rev-vdW-DF2": {"bonded": "O to 1 Ru", "bonds_to_the_slab_Å": {"O1–Ru(s)": [2.28]}, "own_bonds_Å": {"O1–H2": 0.98, "O1–H3": 0.98}, "bader_charge_e": 0.03, "bader_charges_e": {"O1": -1.1, "H2": 0.57, "H3": 0.56}, "work_function_eV": {"clean": 5.3, "with_it": 4.8}, "d_band_centre_of_the_bonded_atoms_when_clean_eV": -1.46, "largest_move_of_a_slab_atom_Å": 0.03, "wavenumbers_cm-1": "59 93 100 249 495 530 1536 3512 3609", "structure_Å": "O1 0.00 0.00 2.31; H2 0.81 0.51 2.54; H3 0.20 -0.93 2.54; Ru(s) -0.02 0.00 0.03"}, "run_times": ["a search for a fragment's poses with the learned potential PET-MAD (67 atoms): 61 s on 16 vCPUs (AMD EPYC).", "relaxations with a learned potential, and not DFT (67 atoms): 3 s on one shared H100.", "rev-vdW-DF2 relaxation of a slab, 2 runs (64 to 67 atoms): 29 to 85 s each on 16 vCPUs (AMD EPYC).", "rev-vdW-DF2 single point on a slab, with a search for lower electronic states, 3 runs (64 to 67 atoms): 16 to 310 s each on 16 vCPUs (AMD EPYC).", "r²SCAN+rVV10 single point on a slab, with a search for lower electronic states, 2 runs (64 to 67 atoms): 111 to 130 s each on 16 vCPUs (AMD EPYC).", "optB88-vdW single point on a slab, with a search for lower electronic states, 2 runs (64 to 67 atoms): 32 to 38 s each on 16 vCPUs (AMD EPYC).", "RPBE single point on a slab, with a search for lower electronic states, 2 runs (64 to 67 atoms): 24 to 29 s each on 16 vCPUs (AMD EPYC).", "rev-vdW-DF2 force constants of an adsorbate by finite differences in the DFT code (67 atoms): 244 s on 16 vCPUs (AMD EPYC)."]}